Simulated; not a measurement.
{"material": "amorphous Si₉₂La₈ oxide", "family": "silicate glasses and oxynitrides", "design": {"base": "Si", "second": "La", "second_percent": 8, "third": null, "third_percent": 0, "fourth": null, "fourth_percent": 0, "nitrogen": 0}, "nominal_atomic_percent": {"La": 2.7, "O": 66.22, "Si": 31.08}, "method": "One cell of this glass, which learned potentials quenched from the melt and DFT then relaxed. One cell's values scatter about the glass's. Springs kept the hot anions from pairing. So fast a quench leaves more disorder than a real glass has, and the composition may really crystallise or unmix. VASP then calculated the cells in r²SCAN+rVV10 at one k-point, without spin. A cell counts as relaxed if no force is over 0.15 eV/Å. A learned potential proposes how the ions follow a strain or a field, and directions in which it slides are pinned. That can leave one cell's modulus a fifth too high. The moduli are Voigt's averages, an upper bound. Neighbours are counted within 1.32 times the cation's usual distance to its three nearest anions, and their means are over the cations. The mean bond length averages each kind of bond's median. The formation energy is from the elements' crystals and molecules, whose runs had their own cutoff and k-meshes, with no correction. ε∞ and the Born charges are plain r²SCAN's. The spectrum is VASP's r²SCAN+U, with a U of 3 eV on La's 4f shell, in Dudarev's form. It is of independent electrons on a 2×2×2 mesh, with the empty bands raised by HSE06's shift from r²SCAN+U's levels. Tauc's line is fitted where α is 30,000 to 200,000 per cm, and no gap is given where it ends well below the cells' lowest transitions. The index is at 633 nm, from ε∞ in a finite field, with that spectrum's dispersion.", "check_against_measurements": {"summary": "Against measurements on dense films and bulk glasses of oxides and oxynitrides, this method's mean error, and its root-mean-square error in a change, were: density 1% low and 5% (45 cases); Young's modulus 18% low and 21% (29 cases); index 1% high and 3% (34 cases); dielectric constant κ 3% low and 37% (76 cases); Tauc gap 13% low and 23% (31 cases, and 1 with no value). Over amorphous materials of all sorts, they were 1% high and 2% for 50 bond lengths, and 1% high and 13% for 53 coordination numbers. No formation energy or thermal conductivity was compared. Those cases had no U on La, so the Tauc gap and the index with it haven't been compared with measurements.", "properties": {"density": {"bar": "met", "least_change_taken_as_resolved": "12%"}, "Young's modulus": {"bar": "missed, with an error in a change of 21% (23% among films), against a bar of 11% and 64% for predicting no change", "least_change_taken_as_resolved": "26%"}, "refractive index": {"bar": "missed, with an error in a change of 4.1% among films, against a bar of 3.5% and 19% for predicting no change", "least_change_taken_as_resolved": "7%"}, "dielectric constant κ": {"bar": "missed, with an error in a change of 37% (45% among films), against a bar of 15% and 90% for predicting no change", "least_change_taken_as_resolved": "57%"}, "Tauc gap": {"bar": "missed, with an error in a change of 23%, against a bar of 9% and 39% for predicting no change", "least_change_taken_as_resolved": "26%"}, "mean bond length": {"bar": "missed, with an error in a change of 2.7% among films, against a bar of 2% and 22% for predicting no change", "least_change_taken_as_resolved": "4%"}, "mean coordination number": {"bar": "missed, with an error in a change of 13% (15% among films), against a bar of 10% and 69% for predicting no change", "least_change_taken_as_resolved": "17%"}}}, "atoms_in_the_cell": {"La": 2, "O": 67, "Si": 32}, "density_g_per_cm3": 2.414, "youngs_modulus_gpa": 55.397, "mean_coordination": 4.088, "mean_bond_length_angstrom": 1.692, "formation_energy_ev_per_atom": -3.023, "static_dielectric_constant": 4.351, "refractive_index": 1.484, "tauc_gap_ev": 6.722, "bulk_modulus_gpa": 36.935, "shear_modulus_gpa": 22.158, "electronic_dielectric_constant": 2.178, "hse06_gap_between_levels_at_gamma_ev": 6.37, "failures": [], "structure_from_the_learned_potential": {"cubic_cell_side_angstrom": 11.565, "positions_angstrom": {"La": [[3.37, 10.572, 2.306], [4.055, 1.579, 10.852]], "O": [[7.501, 4.807, 2.861], [4.895, 0.662, 1.559], [7.188, 11.467, 0.657], [0.079, 5.928, 1.457], [2.767, 11.048, 11.4], [6.5, 10.142, 8.053], [10.598, 0.829, 9.414], [9.204, 1.315, 11.565], [0.123, 10.927, 1.972], [10.378, 3.321, 10.348], [10.471, 1.536, 2.642], [8.421, 11.018, 9.904], [7.937, 6.738, 4.723], [9.661, 10.432, 7.731], [1.489, 2.988, 4.521], [0.547, 3.06, 7.116], [2.058, 7.335, 8.554], [2.085, 8.993, 6.434], [6.074, 3.239, 4.368], [7.687, 9.416, 4.92], [8.682, 2.805, 4.072], [0.18, 1.51, 0.251], [10.879, 1.703, 5.185], [9.045, 5.584, 9.891], [7.843, 3.231, 9.532], [1.844, 4.967, 9.738], [4.184, 6.001, 10.136], [3.649, 8.619, 10.701], [4.429, 10.891, 9.504], [1.641, 1.357, 2.417], [11.48, 6.741, 10.049], [9.661, 10.304, 0.444], [2.075, 9.907, 8.996], [6.231, 2.799, 7.462], [8.44, 1.221, 7.917], [7.016, 2.159, 2.164], [4.062, 5.01, 4.563], [4.679, 6.529, 2.527], [2.154, 6.242, 3.143], [4.582, 9.007, 6.784], [3.46, 10.171, 4.513], [3.674, 7.571, 4.812], [9.619, 7.247, 0.167], [4.059, 2.802, 5.988], [11.14, 8.464, 1.837], [6.289, 1.017, 9.346], [5.712, 7.358, 0.144], [4.963, 0.551, 7.134], [3.721, 2.718, 3.337], [6.915, 7.796, 6.852], [9.262, 9.913, 2.919], [1.616, 3.916, 2.06], [4.95, 9.091, 1.974], [9.709, 4.067, 7.898], [7.081, 7.418, 2.336], [8.933, 0.234, 4.562], [0.239, 5.681, 7.728], [0.001, 8.738, 7.879], [3.864, 2.336, 8.693], [2.502, 5.909, 0.544], [10.936, 4.372, 5.516], [3.566, 3.641, 11.317], [9.494, 6.524, 2.688], [9.388, 8.105, 9.144], [6.84, 11.224, 3.184], [9.444, 8.144, 6.454], [5.563, 7.91, 9.064]], "Si": [[7.227, 2.123, 8.524], [2.136, 2.784, 3.065], [3.161, 10.075, 10.188], [3.064, 5.061, 10.828], [4.496, 3.459, 4.584], [9.879, 6.945, 10.172], [0.169, 0.98, 1.794], [4.774, 7.471, 10.401], [9.235, 4.063, 9.444], [7.312, 3.266, 3.337], [6.454, 0.629, 1.925], [1.593, 5.523, 1.808], [1.595, 8.772, 7.941], [10.471, 7.014, 1.525], [8.013, 8.021, 5.697], [5.55, 11.377, 8.443], [1.048, 6.172, 9.04], [5.581, 7.65, 1.743], [10.534, 1.764, 10.755], [3.473, 8.996, 5.582], [8.584, 11.383, 11.457], [11.099, 4.38, 7.153], [9.987, 8.842, 7.809], [4.681, 2.18, 7.341], [10.422, 9.899, 1.807], [9.31, 0.086, 8.7], [9.703, 1.564, 4.098], [0.248, 2.964, 5.509], [5.867, 8.674, 7.684], [7.966, 6.344, 3.148], [3.66, 6.364, 3.77], [8.14, 10.563, 3.892]]}}, "structure_relaxed_by_dft": {"cubic_cell_side_angstrom": 11.564, "positions_angstrom": {"La": [[3.392, 10.594, 2.308], [4.051, 1.588, 10.826]], "O": [[7.491, 4.805, 2.857], [4.901, 0.682, 1.553], [7.186, 11.455, 0.661], [0.083, 5.932, 1.452], [2.768, 11.048, 11.394], [6.512, 10.139, 8.047], [10.59, 0.834, 9.414], [9.189, 1.314, 11.559], [0.113, 10.924, 1.965], [10.373, 3.332, 10.356], [10.467, 1.534, 2.656], [8.409, 11.019, 9.889], [7.928, 6.732, 4.724], [9.67, 10.437, 7.721], [1.497, 2.986, 4.518], [0.569, 3.061, 7.126], [2.062, 7.332, 8.555], [2.089, 8.98, 6.429], [6.074, 3.227, 4.365], [7.682, 9.412, 4.925], [8.686, 2.814, 4.09], [0.168, 1.516, 0.261], [10.884, 1.706, 5.201], [9.049, 5.591, 9.865], [7.841, 3.23, 9.526], [1.84, 4.967, 9.754], [4.189, 5.997, 10.135], [3.641, 8.611, 10.697], [4.431, 10.875, 9.493], [1.638, 1.356, 2.418], [11.482, 6.757, 10.059], [9.659, 10.3, 0.426], [2.074, 9.905, 8.991], [6.221, 2.796, 7.457], [8.433, 1.219, 7.901], [7.041, 2.154, 2.167], [4.067, 5.008, 4.562], [4.687, 6.528, 2.528], [2.161, 6.248, 3.143], [4.583, 9.015, 6.79], [3.468, 10.172, 4.515], [3.691, 7.568, 4.82], [9.606, 7.236, 0.17], [4.053, 2.789, 5.972], [11.115, 8.461, 1.842], [6.286, 1.016, 9.342], [5.715, 7.361, 0.146], [4.965, 0.546, 7.132], [3.723, 2.728, 3.321], [6.909, 7.785, 6.852], [9.24, 9.934, 2.908], [1.612, 3.918, 2.056], [4.947, 9.091, 1.981], [9.714, 4.039, 7.892], [7.086, 7.423, 2.336], [8.925, 0.238, 4.575], [0.227, 5.679, 7.75], [0.003, 8.728, 7.871], [3.852, 2.337, 8.678], [2.514, 5.92, 0.548], [10.955, 4.373, 5.522], [3.569, 3.644, 11.34], [9.493, 6.505, 2.694], [9.39, 8.12, 9.147], [6.823, 11.231, 3.193], [9.438, 8.139, 6.456], [5.564, 7.914, 9.066]], "Si": [[7.224, 2.124, 8.516], [2.137, 2.787, 3.059], [3.161, 10.069, 10.183], [3.069, 5.062, 10.834], [4.498, 3.457, 4.576], [9.875, 6.953, 10.171], [0.161, 0.978, 1.8], [4.776, 7.47, 10.401], [9.233, 4.064, 9.437], [7.321, 3.265, 3.341], [6.461, 0.633, 1.924], [1.596, 5.528, 1.805], [1.595, 8.767, 7.936], [10.462, 7.004, 1.528], [8.008, 8.013, 5.699], [5.556, 11.369, 8.44], [1.048, 6.175, 9.052], [5.586, 7.652, 1.744], [10.523, 1.771, 10.758], [3.482, 8.993, 5.583], [8.574, 11.375, 11.445], [11.107, 4.373, 7.16], [9.988, 8.846, 7.805], [4.675, 2.175, 7.328], [10.403, 9.899, 1.801], [9.307, 0.089, 8.691], [9.704, 1.567, 4.119], [0.266, 2.961, 5.518], [5.871, 8.672, 7.685], [7.961, 6.339, 3.148], [3.668, 6.365, 3.771], [8.126, 10.569, 3.902]]}}, "run_times": ["melt and quench on the learned potential PET-MAD-S 1.6 (with VASP's single points, to correct its pressure), 4 runs (98 to 100 atoms): 4,384 to 7,411 s each on 4 vCPUs (AMD EPYC, Intel Xeon).", "r²SCAN+rVV10 relaxation in VASP, 6 runs (98 to 101 atoms): 247 to 999 s each on 16 vCPUs (AMD EPYC, Intel Xeon).", "r²SCAN response to a field in VASP, 4 runs (98 to 101 atoms): 1,118 to 1,683 s each on 16 vCPUs (AMD EPYC, Intel Xeon).", "r²SCAN response to a field in VASP (again, by damped steps, as the Born charges had missed their sum rule), 2 runs (98 to 100 atoms): 1,205 to 2,065 s each on 16 vCPUs (AMD EPYC).", "r²SCAN+rVV10 force constants in VASP, 4 runs (98 to 101 atoms): 522 to 1,329 s each on 16 vCPUs (AMD EPYC, Intel Xeon).", "r²SCAN+rVV10 elastic constants in VASP, 6 runs (98 to 101 atoms): 887 to 1,448 s each on 16 vCPUs (AMD EPYC, Intel Xeon).", "HSE06 levels in VASP, 4 runs (98 to 101 atoms): 128 to 227 s each on 16 vCPUs (AMD EPYC, Intel Xeon).", "melt and quench on the learned potential PET-MAD-S 1.6, 2 runs (101 atoms): 4,483 to 4,592 s each on 4 vCPUs (AMD EPYC).", "r²SCAN+U levels in VASP, 4 runs (98 to 101 atoms): 139 to 169 s each on 4 vCPUs (AMD EPYC, Intel Xeon).", "r²SCAN+U optical spectrum in VASP, 4 runs (98 to 101 atoms): 439 to 707 s each on 16 vCPUs (AMD EPYC, Intel Xeon)."]}